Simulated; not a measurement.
{"formula": "BaCaPdO3", "space_group": "C2/m", "property": "infrared spectrum", "method": {"name": "r²SCAN, from the harmonic vibrations at Γ and the Born charges", "program": "dft", "known_error": "In our tests of r²SCAN on 200 measured infrared and Raman lines of 41 crystals, half of the frequencies were within 1.6% and nine in ten within 7%, soft ones worst, but no intensity was compared with a measurement."}, "notes": ["By symmetry, the optical modes are 12Ag + 6Bg, seen in Raman spectra alone; and 5Au + 10Bu, seen in infrared spectra alone.", "Only a few kinds of bond are examined in naming a mode's motion, so it may also stretch others.", "The lines are at their harmonic, transverse frequencies. Stability away from Γ wasn't calculated. Intensities are areas, averaged over directions and for a mole of the formula as it's written. A relative one has the largest as 100, and is null where symmetry forbids the line. Brackets give the direction of the field that is absorbed. Only the main shares of the kinetic energy are given."], "caution": "Some of these results are doubtful; see the notes after them.", "values": {"infrared_active_lines": 15, "strongest_line_cm-1": 624, "its_intensity_km_per_mol": 1205, "total_intensity_km_per_mol": 4297, "highest_polar_longitudinal_frequency_cm-1": 710, "lines": [{"frequency_cm-1": 80, "symmetry": "Bg", "relative_intensity": null, "raman_active": true, "kinetic_energy": "Ba 89%"}, {"frequency_cm-1": 96, "symmetry": "Ag", "relative_intensity": null, "raman_active": true, "kinetic_energy": "Ba 56%, Pd 36%"}, {"frequency_cm-1": 98, "symmetry": "Ag", "relative_intensity": null, "raman_active": true, "kinetic_energy": "Ba 58%, Pd 33%"}, {"frequency_cm-1": 98, "symmetry": "Au (∥ b)", "relative_intensity": 0, "raman_active": false, "kinetic_energy": "Ba 52%, Ca 33%"}, {"frequency_cm-1": 102, "symmetry": "Bg", "relative_intensity": null, "raman_active": true, "kinetic_energy": "Pd 74%, O 24%"}, {"frequency_cm-1": 113, "symmetry": "Bu (⊥ b)", "relative_intensity": 13, "raman_active": false, "kinetic_energy": "Pd 50%, Ba 28%"}, {"frequency_cm-1": 127, "symmetry": "Ag", "relative_intensity": null, "raman_active": true, "kinetic_energy": "Pd 81%"}, {"frequency_cm-1": 131, "symmetry": "Bu (⊥ b)", "relative_intensity": 3, "raman_active": false, "kinetic_energy": "Ba 55%, Ca 21%"}, {"frequency_cm-1": 134, "symmetry": "Bg", "relative_intensity": null, "raman_active": true, "kinetic_energy": "Ca 90%"}, {"frequency_cm-1": 136, "symmetry": "Au (∥ b)", "relative_intensity": 25, "raman_active": false, "kinetic_energy": "Ca 55%, Pd 28%"}, {"frequency_cm-1": 151, "symmetry": "Ag", "relative_intensity": null, "raman_active": true, "kinetic_energy": "Ba 56%, Pd 19%, Ca 18%"}, {"frequency_cm-1": 162, "symmetry": "Ag", "relative_intensity": null, "raman_active": true, "kinetic_energy": "O 91%"}, {"frequency_cm-1": 187, "symmetry": "Bu (⊥ b)", "relative_intensity": 3, "raman_active": false, "kinetic_energy": "O 50%, Ba 24%, Ca 21%"}, {"frequency_cm-1": 207, "symmetry": "Bu (⊥ b)", "relative_intensity": 7, "raman_active": false, "kinetic_energy": "Ca 43%, Pd 33%, O 22%"}, {"frequency_cm-1": 214, "symmetry": "Ag", "relative_intensity": null, "raman_active": true, "kinetic_energy": "O 54%, Ca 25%"}, {"frequency_cm-1": 231, "symmetry": "Bu (⊥ b)", "relative_intensity": 19, "raman_active": false, "kinetic_energy": "O 77%, Pd 16%"}, {"frequency_cm-1": 241, "symmetry": "Ag", "relative_intensity": null, "raman_active": true, "kinetic_energy": "Ca 55%, O 40%"}, {"frequency_cm-1": 253, "symmetry": "Bg", "relative_intensity": null, "raman_active": true, "kinetic_energy": "O 97%"}, {"frequency_cm-1": 258, "symmetry": "Ag", "relative_intensity": null, "raman_active": true, "kinetic_energy": "Ca 73%, O 22%"}, {"frequency_cm-1": 265, "symmetry": "Au (∥ b)", "relative_intensity": 1, "raman_active": false, "kinetic_energy": "O 99%"}, {"frequency_cm-1": 269, "symmetry": "Bu (⊥ b)", "relative_intensity": 23, "raman_active": false, "kinetic_energy": "O 62%, Ca 34%"}, {"frequency_cm-1": 276, "symmetry": "Bu (⊥ b)", "relative_intensity": 24, "raman_active": false, "kinetic_energy": "O 82%, Ca 17%"}, {"frequency_cm-1": 296, "symmetry": "Ag", "relative_intensity": null, "raman_active": true, "kinetic_energy": "O 85%"}, {"frequency_cm-1": 301, "symmetry": "Au (∥ b)", "relative_intensity": 18, "raman_active": false, "kinetic_energy": "O 86%"}, {"frequency_cm-1": 324, "symmetry": "Bu (⊥ b)", "relative_intensity": 8, "raman_active": false, "kinetic_energy": "O 71%, Ca 26%"}, {"frequency_cm-1": 325, "symmetry": "Bg", "relative_intensity": null, "raman_active": true, "kinetic_energy": "O 90%"}, {"frequency_cm-1": 347, "symmetry": "Ag", "relative_intensity": null, "raman_active": true, "kinetic_energy": "O 94%"}, {"frequency_cm-1": 459, "symmetry": "Bu (⊥ b)", "relative_intensity": 100, "raman_active": false, "kinetic_energy": "O 87%", "motion": "stretches Pd–O"}, {"frequency_cm-1": 498, "symmetry": "Ag", "relative_intensity": null, "raman_active": true, "kinetic_energy": "O 87%", "motion": "stretches Pd–O"}, {"frequency_cm-1": 534, "symmetry": "Bu (⊥ b)", "relative_intensity": 12, "raman_active": false, "kinetic_energy": "O 99%", "motion": "stretches Pd–O"}, {"frequency_cm-1": 543, "symmetry": "Ag", "relative_intensity": null, "raman_active": true, "kinetic_energy": "O 99%", "motion": "stretches Pd–O"}, {"frequency_cm-1": 616, "symmetry": "Bg", "relative_intensity": null, "raman_active": true, "kinetic_energy": "O 86%", "motion": "stretches Pd–O"}, {"frequency_cm-1": 624, "symmetry": "Au (∥ b)", "relative_intensity": 100, "raman_active": false, "kinetic_energy": "O 86%", "motion": "stretches Pd–O"}]}, "structure": {"cell": {"a": 13.2, "b": 3.978, "c": 7.231, "beta": 105.56}, "sites": [["Ba", "4i", 0.1445, 0, 0.0769], ["Ca", "4i", 0.1488, 0, 0.5691], ["Pd", "4i", 0.4978, 0, 0.7292], ["O", "4i", 0, 0, 0.2966], ["O", "4i", 0.3356, 0, 0.6475], ["O", "4i", 0.3425, 0, 0.1942]], "relaxed_in": "r²SCAN", "starting_structure": "a calculated one from the Alexandria database"}, "ground_state": {"method": "r²SCAN", "program": "dft", "energy_above_hull_meV_per_atom": 50, "magnetic_order": "none"}, "notes_on_the_results": {"notes": ["The second strongest line, at 459 cm⁻¹, is 100% as strong as the strongest, so a small error could make them change places.", "The Born charges, as means over directions and each element's atoms, are 2.82 for Ba, 2.60 for Ca, 1.53 for Pd and −2.32 for O. A line's dipole needn't follow from the mean Born charges, since their principal values run from −0.60 to 2.81 for Pd and from −4.27 to −1.36 for O.", "The remaining notes are on the crystal's structure and ground state.", "In our tests on compounds of Rh, Ir, Pd, Pt or Au with oxygen or a halogen, so narrow a gap in r²SCAN was typically 45 to 65% narrower than HSE06's, which may itself be too wide."]}, "run_times": {"this_property": ["r²SCAN DFPT Γ-point phonons, permittivity and Born charges with their ground state (12 atoms, 128 k-points, further k-points of its own for the field's response): 92 s on 16 vCPUs (AMD EPYC)."]}}